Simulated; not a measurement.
{"formula": "Hf2FeRu", "space_group": "P4/mmm", "property": "orbital make-up of the electronic states", "method": {"name": "r²SCAN, with Löwdin's projections of the states", "program": "our DFT code", "known_error": "In our tests on 61 crystals, our DFT code and VASP agreed within 0.05 eV on a centre and 1 point on a share nine times in ten, but another choice of orbitals often changes a share by 10 to 60% of itself, and typically moves a centre by 0.1 eV, or by 0.3 for an early metal's d and 0.7 for a metal's p."}, "notes": ["Our DFT code projects the states on free atoms' orbitals, made orthogonal by Löwdin's method, and our own script averages over energy, so counts and shares are approximate.", "A shell's centre is the mean energy of the middle 80% of its filled states, over all its element's atoms, and its marks are the means around their 10% and 90% points. Its count includes its share of the bonds, so a formally empty shell has one too.", "Energies are from the Fermi level, and states are counted down to −12 eV, or −17 for Hf 5d. A shell may have gaps between its marks, so its centre is a mean and needn't be a level. Weight in a distant band can pull a mark far out, and the centre too.", "Densities of states are of both spins, and are converged to about 5%, except beside narrow peaks and in dips. Those at the Fermi level are averaged over about 0.1 eV, so beside a steep edge they take in its tail.", "The rest of the states lies in shells that aren't named, such as most elements' outer s, or in no orbital, as between the atoms. Most metals' empty p shells aren't projected on, so their neighbours' counts and shares take in part of that weight.", "These states are calculated without spin–orbit coupling, which would split Hf 5d.", "The remaining notes are on the crystal's structure and ground state.", "r²SCAN puts the magnetic metals Cr, Fe and Co too low in energy beside many of their compounds, so one that has been made can seem unstable, most of all where that element is among its competing phases.", "r²SCAN can give a metal moments that are too large, or that the real one lacks, and can choose the wrong order."], "structure": {"cell": {"a": 4.508, "c": 3.196}, "sites": [["Hf", "2e", 0, 0.5, 0.5], ["Fe", "1a", 0, 0, 0], ["Ru", "1c", 0.5, 0.5, 0]], "relaxed_in": "r²SCAN", "starting_structure": "a calculated one from the Alexandria database"}, "values": {"filled_shells": {"Hf 5d": {"electrons_per_atom": 3.0, "centre_eV": -2.61, "lower_mark_eV": -4.4, "upper_mark_eV": -0.9}, "Fe 3d": {"electrons_per_atom": 6.9, "centre_eV": -1.53, "lower_mark_eV": -3.0, "upper_mark_eV": -0.6}, "Ru 4d": {"electrons_per_atom": 7.4, "centre_eV": -2.84, "lower_mark_eV": -4.3, "upper_mark_eV": -1.4}}, "states_at_the_fermi_level_per_eV_per_atom": 0.27, "mean_states_per_eV_per_atom_in_ranges_from_the_fermi_level": {"−1.5 to 0 eV": 1.13, "−0.3 to 0 eV": 0.25, "0 to 0.3 eV": 0.35, "0 to 1.5 eV": 0.6}, "shares_at_the_fermi_level_percent": {"Hf 5d": 36, "Fe 3d": 30, "Ru 4d": 13, "the rest": 21}, "states_at_the_fermi_level_per_eV_per_atom_of_its_element": {"Hf 5d": 0.19, "Fe 3d": 0.33, "Ru 4d": 0.14}}, "ground_state": {"method": "r²SCAN", "program": "our DFT code", "energy_above_hull_meV_per_atom": 45, "magnetic_order": "antiferromagnetic"}, "notes_on_the_results": {"notes": ["Within 1.5 eV of the Fermi level the density of states, per eV and atom and averaged over about 0.1 eV, is highest (2.05) at −1.30 eV. It stays above half of that from −2.93 to −0.58 eV, which reaches beyond those 1.5 eV. Within 1.5 eV of the Fermi level it is lowest (0.25) at −0.15 eV."]}, "run_times": {"this_property": ["Our DFT code, r²SCAN single point with density of states (8 atoms, 396 k-points, 2,541-point k-mesh for the density of states, spin-polarised): 36 s on 16 vCPUs (AMD EPYC)."]}}